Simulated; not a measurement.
{"formula": "YCo2RhSi2", "space_group": "Imma", "property": "orbital make-up of the electronic states", "method": {"name": "r²SCAN, with Löwdin's projections of the states", "program": "our DFT code", "known_error": "In our tests on 61 crystals, our DFT code and VASP agreed within 0.05 eV on a centre and 1 point on a share nine times in ten, but another choice of orbitals often changes a share by 10 to 60% of itself, and typically moves a centre by 0.1 eV, or by 0.3 for an early metal's d and 0.7 for a metal's p."}, "notes": ["Our DFT code projects the states on free atoms' orbitals, made orthogonal by Löwdin's method, and our own script averages over energy, so counts and shares are approximate.", "A shell's centre is the mean energy of the middle 80% of its filled states, over all its element's atoms, and its marks are the means around their 10% and 90% points. Its count includes its share of the bonds, so a formally empty shell has one too.", "Energies are from the Fermi level, and states are counted down to −12 eV, or −17 for Y 4d and Si 3p. A shell may have gaps between its marks, so its centre is a mean and needn't be a level. Weight in a distant band can pull a mark far out, and the centre too.", "Densities of states are of both spins, and are converged to about 5%, except beside narrow peaks and in dips. Those at the Fermi level are averaged over about 0.1 eV, so beside a steep edge they take in its tail.", "The rest of the states lies in shells that aren't named, such as most elements' outer s, or in no orbital, as between the atoms. Most metals' empty p shells aren't projected on, so their neighbours' counts and shares take in part of that weight.", "The d shell of Y is wide enough to take in part of the neighbours' states, so its weight in the filled states and at the Fermi level can be too high.", "The remaining notes are on the crystal's structure and ground state.", "r²SCAN puts the magnetic metals Cr, Fe and Co too low in energy beside many of their compounds, so one that has been made can seem unstable, most of all where that element is among its competing phases."], "values": {"filled_shells": {"Y 4d": {"electrons_per_atom": 2.1, "centre_eV": -2.74, "lower_mark_eV": -7.4, "upper_mark_eV": -0.7}, "Co 3d": {"electrons_per_atom": 8.0, "centre_eV": -1.86, "lower_mark_eV": -4.0, "upper_mark_eV": -0.7}, "Rh 4d": {"electrons_per_atom": 8.4, "centre_eV": -3.15, "lower_mark_eV": -5.4, "upper_mark_eV": -1.2}, "Si 3p": {"electrons_per_atom": 2.9, "centre_eV": -4.29, "lower_mark_eV": -7.2, "upper_mark_eV": -1.5}}, "states_at_the_fermi_level_per_eV_per_atom": 0.2, "mean_states_per_eV_per_atom_in_ranges_from_the_fermi_level": {"−1.5 to 0 eV": 1.1, "−0.3 to 0 eV": 0.28, "0 to 0.3 eV": 0.17, "0 to 1.5 eV": 0.52}, "shares_at_the_fermi_level_percent": {"Co 3d": 38, "Y 4d": 16, "Rh 4d": 15, "Si 3p": 12, "the rest": 19}, "states_at_the_fermi_level_per_eV_per_atom_of_its_element": {"Y 4d": 0.19, "Co 3d": 0.22, "Rh 4d": 0.18, "Si 3p": 0.072}}, "structure": {"cell": {"a": 6.854, "b": 9.418, "c": 5.237}, "sites": [["Y", "4e", 0, 0.25, 0.7184], ["Co", "8f", 0.2799, 0, 0], ["Rh", "4c", 0.25, 0.25, 0.25], ["Si", "8h", 0, 0.0687, 0.2022]], "relaxed_in": "r²SCAN", "starting_structure": "a calculated one, made by putting other elements into a structure from the Materials Project or the Crystallography Open Database and relaxing it with the learned potential PET-OMat"}, "ground_state": {"method": "r²SCAN", "program": "our DFT code", "energy_above_hull_meV_per_atom": 19, "magnetic_order": "none"}, "notes_on_the_results": {"notes": ["Within 1.5 eV of the Fermi level the density of states, per eV and atom and averaged over about 0.1 eV, is highest (1.85) at −1.45 eV. It stays above half of that from −2.03 to −0.63 eV, which reaches beyond those 1.5 eV. Within 1.5 eV of the Fermi level it is lowest (0.16) at +0.20 eV."]}, "run_times": {"this_property": ["Our DFT code, r²SCAN single point with density of states (12 atoms, 9×9×9 k-mesh, 16×16×16 k-mesh for the density of states): 43 s on 16 vCPUs (AMD EPYC)."]}}